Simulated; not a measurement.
{"formula": "Ca5Mg19Si12", "space_group": "P-62m", "property": "band gap", "method": {"name": "HSE06, without phonons or spin–orbit coupling", "program": "dft", "known_error": "In our tests HSE06 closed several narrow gaps, of up to 0.3 eV, and an optical one of 0.75 eV. A zero can also be false where the real crystal has a lower symmetry."}, "values": {"band_gap_eV": 0.0}, "structure": {"cell": {"a": 14.374, "c": 4.29}, "sites": [["Ca", "2c", "1/3", "2/3", 0], ["Ca", "3g", 0.1825, 0, 0.5], ["Mg", "1a", 0, 0, 0], ["Mg", "3f", 0.5514, 0, 0], ["Mg", "3g", 0.7164, 0, 0.5], ["Mg", "6j", 0.175, 0.8001, 0], ["Mg", "6k", 0.1252, 0.4793, 0.5], ["Si", "3f", 0.359, 0, 0], ["Si", "3f", 0.8257, 0, 0], ["Si", "6k", 0.1687, 0.6824, 0.5]], "relaxed_in": "r²SCAN", "starting_structure": "a calculated one from the Open Quantum Materials Database"}, "ground_state": {"method": "r²SCAN", "program": "dft", "energy_above_hull_meV_per_atom": 39, "band_gap_eV": 0.0, "magnetic_order": "none"}, "notes_on_the_results": {"notes": ["The valence and conduction bands overlap, by at least 0.16 eV."]}, "run_times": {"this_property": ["HSE06 single point with band energies (36 atoms, 28 k-points, bands at 8 k-points): 2.1 min on 32 vCPUs (Intel Xeon)."]}}